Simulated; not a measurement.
{"formula": "SiH2", "space_group": "P2_1/m", "property": "relaxed structure and formation energy", "method": {"name": "r²SCAN+rVV10", "program": "dft", "known_error": "On molecular and organic crystals with hydrogen in our tests, none with a Hubbard U, it put 14 formation energies 0.1 eV per atom below their measured enthalpies, and made volumes 5% too small, on average. Its competing phases and elements may have used any of our builds. Put on one zero, their energies agreed within 0.13 meV per atom in nine of ten, but about one magnetic run in fifty ended in another state."}, "notes": ["The hull is built from a list of measured and predicted phases of these elements, in the same method. Most of those were relaxed by a learned potential and then loosely by DFT, which in a few left the potential's cell as it was.", "The formation energy leaves out zero-point energy, which matters with so much hydrogen.", "The cohesive energy is relative to free atoms, and not to free molecules.", "A label such as Si1 counts that element's sites, in the structure's order.", "The formation energy is relative to diamond Si and H₂ molecules.", "Our list of phases has no other structure of this formula, so none was compared.", "In a crystal of molecules, the gap in r²SCAN+rVV10 was typically 35 to 45% narrower than by G₀W₀ in our tests."], "values": {"formation_energy_eV_per_atom": 0.048, "energy_above_hull_meV_per_atom": 51, "cohesive_energy_eV_per_atom": 3.12, "band_gap_eV": 3.74, "gap_is_direct": false, "least_direct_gap_eV": 3.84, "density_g_per_cm3": 1.25, "volume_Å3_per_atom": 13.34, "magnetic_order": "none", "dimensions_of_bonding": 0, "is_polar": false, "nearest_neighbours_Å": {"Si–H": 1.49}, "neighbours": {"Si1, Si2 and Si3": "2 H at 1.49 to 1.50 Å (107 to 108° apart) and 2 Si at 2.35 to 2.36 Å (Si–Si–Si 106 to 108°)", "H1, H2, H3, H4, H5 and H6": "1 Si at 1.49 to 1.50 Å"}, "lowest_mixture_of_other_formulas": [{"formula": "H2", "space_group": "I4/mmm", "share_of_atoms": 0.667, "formation_energy_eV_per_atom": -0.004, "structure_is_from": "the Materials Project"}, {"formula": "Si", "share_of_atoms": 0.333}], "energy_above_that_mixture_meV_per_atom": 51}, "structure": {"cell": {"a": 4.654, "b": 12.96, "c": 6.692, "beta": 97.44}, "sites": [["Si", "2e", 0.0597, 0.25, 0.4308], ["Si", "4f", 0.1869, 0.6032, 0.7085], ["Si", "4f", 0.4555, 0.6591, 1.0117], ["H", "2e", 0.1004, 0.25, 0.6554], ["H", "2e", 0.3562, 0.25, 0.3669], ["H", "4f", -0.0191, 0.5185, 0.7385], ["H", "4f", 0.2395, 0.1221, 0.9792], ["H", "4f", 0.3383, 0.6179, 0.1926], ["H", "4f", 0.391, 0.5654, 0.5712]], "relaxed_in": "r²SCAN+rVV10", "before_relaxation": {"source": "a calculated one from the Materials Project", "space_group": "P2_1/m", "cell": {"a": 5.311, "b": 13.887, "c": 7.431, "beta": 100.55}, "sites": [["Si", "2e", 0.0443, 0.25, 0.4151], ["Si", "4f", 0.1812, 0.6125, 0.7141], ["Si", "4f", 0.4299, 0.6652, 0.9932], ["H", "2e", 0.0857, 0.25, 0.6197], ["H", "2e", 0.3043, 0.25, 0.3626], ["H", "4f", 0.0009, 0.5337, 0.7439], ["H", "4f", 0.3024, 0.1271, 0.9808], ["H", "4f", 0.3129, 0.6317, 0.1512], ["H", "4f", 0.3494, 0.5737, 0.5892]]}}, "notes_on_the_results": {"notes": ["DFT reaches this structure both by itself and after a learned potential has taken the relaxation's first steps. No distortion of lower symmetry was looked for, except any that an order of spins or orbitals brings, so the crystal may be unstable against one.", "The strongest bonds, judged by their lengths, form separate Si₅H₁₀ groups, and the shortest contact between those is H–H at 2.25 Å.", "No moments survive from a start with parallel spins.", "The band gap is indirect, from Γ to the zone-boundary point k = (0, 0, 0.5). The least direct gap lies at the zone-boundary point k = (0, 0, 0.5). Here k is in the reciprocal axes of the conventional cell."]}, "run_times": {"relaxation_and_ground_state": ["r²SCAN+rVV10 single point, 2 runs (30 atoms, spin-polarised): 8 s (20 k-points) and 9 s (24 k-points) on 16 vCPUs (AMD EPYC).", "r²SCAN+rVV10 relaxation, 5 runs (30 atoms): from 7 s (24 k-points, 2 steps) to 11 s (96 k-points, 2 steps) on 16 vCPUs (AMD EPYC), summing to 47 s.", "r²SCAN+rVV10 single point with band energies, 3 runs (30 atoms, 24 k-points): from 7 s (bands at 10 k-points) to 9 s (bands at 48 k-points) on 16 vCPUs (AMD EPYC), summing to 25 s.", "Together these used 24 vCPU-minutes."]}}